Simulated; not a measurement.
{"property": "hyperfine couplings of a paramagnetic defect, as ESR and ENDOR would see them", "host": "wurtzite AlN", "formula": "AlN", "defect": "Li on a site of Al", "symbol": "Li_Al", "charge": 1, "spin_S": "3/2", "method": "Every coupling is calculated by DFT, and not measured, in the plane-wave PAW program VASP 6.6.1 (a patched build), with the tensors as in Szász, Hornos, Marsman and Gali (Phys. Rev. B 88, 075202). Each is under its method's name: the screened hybrid HSE06; DD-PBE0, an unscreened hybrid with a share of 1/ε∞ = 0.236 of exact exchange (with ε∞ from r²SCAN in our DFT code); the meta-GGA r²SCAN; or the GGA PBEsol. With less exact exchange a trapped carrier tends to spread further. The cell has 160 sites, on r²SCAN's lattice from our DFT code, with the Γ point alone, a cutoff of 435 eV and the PAW files Al_GW, Li_sv_GW and N. The starting structure and the spin came from an earlier search over sites, shapes and spins, in r²SCAN and HSE06 in our DFT code. HSE06 relaxed it at that spin, aiming at forces under 0.05 eV/Å. Each method was then made self-consistent at that one structure and spin, from HSE06's orbitals. To show the one k-point's error, which is probably smaller in the hybrids, PBEsol was also run on a 2×2×2 Monkhorst–Pack mesh. The contact term includes VASP's perturbative term for the core's polarisation at N, which VASP finds with a GGA's potential in every method. It leaves out the frozen core's polarisation at Al. No zero-field splitting is given, since this method can't give one for spins on heavier atoms or on separate anions. The calculation is scalar-relativistic, with no spin–orbit coupling, and so has no g shift and no orbital term. It has no vibrations either. Nuclear spins, moments and abundances are from EasySpin's table, after Stone (IAEA INDC(NDS)-0658 and 0650).", "lab_check": "For nuclei other than transition-metal guests' own, the method passed its check against 73 measured couplings of 45 centres: HSE06's median error in a coupling's size was 7%, with 65 within 30%. DD-PBE0's was 7%, r²SCAN's 10% and PBEsol's 19%. HSE06's median error in 16 measured quadrupole couplings' sizes was 8%, and 58 of 71 centres had the point group of their source's model. Signs weren't checked, and many of the measured values were read from abstracts or from others' tables. Another 8 measured centres have no finished calculation.", "known_error": "In tests in HSE06 on a few centres, the largest coupling of the atom with the most spin changed by up to 7% in a cell twice as large (5 centres, in SiC, AlN, Si₃N₄ and HfO₂), by up to 3% with a higher cutoff and finer grids (9 centres), and by under 1% when relaxed further (10). In the first two of those tests, weaker couplings changed by up to 11% and 6%. All of those were at the Γ point. For five more centres in smaller cells of InGaZnO₄, In₂O₃ and ZnO, three of them at a mean-value point, the higher cutoff and finer grids changed none by over 4%. In narrower gaps the spin reaches further, and the errors are larger: for Se⁺ in Si, in PBEsol, 512 sites on a mesh changed the nearest Si's coupling by about 20%, and a weaker one by over a factor of two. Each PAW file was tested on a few small radicals or free ions, against all-electron X2C in PySCF in the same functional, with the coupling's operator by our own code. Each isotope below has VASP's error in a for the worst test with s-like spin, and for the worst with pure p or d spin, whose a comes from polarisation alone, where there was such a test. Those errors are percentages of the all-electron HSE06 value, and a positive one lies on the side away from zero. With p or d spin, much of r²SCAN's and PBEsol's difference from HSE06 in a is this error in the core's treatment, so b and the atoms' spins compare the functionals more fairly. The field gradients weren't tested in that way. Quadrupole couplings of B, Zn, Ga, Ge and In may be somewhat off. Searching 61 defects again, with three times the random moves, found a lower state at 7 of their 183 stable charges (4%).", "definitions": "Couplings are for H = S·A·I, with the state's whole spin S, and include the sign of the isotope's magnetic moment. The isotropic part a is the contact term. The axial part b is half of the dipolar principal value of largest size, so an axial tensor has a + 2b along its axis and a − b across it. At g = 2, 28.0 MHz splits a line by 1 mT. Vzz is the electric field gradient's principal value of largest size, and η is |Vxx − Vyy|/|Vzz|. In the methods other than HSE06, b and Vzz are from the principal values whose axes lie nearest to HSE06's. An atom's spin is the net spin, in electrons, of all the space that is nearer to it than to any other atom, so a vacancy's is shared among its neighbours. The parts by angular momentum are those within its PAW sphere, which misses much of a diffuse orbital and can take in some of a neighbour's. Places are in Å from the defect's middle. They and the axes are in the Cartesian frame of the primitive cell below. A small v is a vacancy.", "notes": ["Another state, with Sz = 1/2, was relaxed too, and in HSE06 lies 0.04 eV above this one. That one has opposed spins, and so is a mixture of spin states, whose own energies usually lie further apart.", "The quadrupole coupling of Al may be somewhat too small, through its PAW file.", "The quadrupole coupling of Li may be somewhat too large. "], "structure_in_HSE06": {"in_words": "One Li lies on a 4-fold site of Al, with 4 N at 2.01 to 2.10 Å.", "atoms_as_element_x_y_z_spin": ["Li 0.00 0.00 0.00 0.13", "N 0.00 0.00 2.01 0.24", "N -1.74 -1.01 -0.58 0.72", "N 1.74 -1.01 -0.58 0.72", "N 0.00 2.01 -0.58 0.72"]}, "spin_on_all_atoms_by_element": {"HSE06": {"Al": 0.0, "Li": 0.13, "N": 2.87}, "DD-PBE0": {"Al": 0.0, "Li": 0.13, "N": 2.87}, "r²SCAN": {"Al": 0.0, "Li": 0.12, "N": 2.89}, "PBEsol": {"Al": 0.06, "Li": 0.1, "N": 2.84}, "PBEsol on the mesh": {"Al": 0.06, "Li": 0.11, "N": 2.83}}, "isotopes": {"⁷Li": {"I": "3/2", "γ/2π_MHz/T": 16.548, "Q_barn": -0.04, "natural_abundance_percent": 92.41, "tests_on_radicals": {"with s-like spin": {"all_electron_a_in_HSE06_MHz": 385, "VASP's_error_percent": {"HSE06": -5, "r²SCAN": -7, "PBEsol": -4}}}}, "¹⁴N": {"I": "1", "γ/2π_MHz/T": 3.078, "Q_barn": 0.02044, "natural_abundance_percent": 99.632, "tests_on_radicals": {"with s-like spin": {"all_electron_a_in_HSE06_MHz": 127, "VASP's_error_percent": {"HSE06": 2, "r²SCAN": 13, "PBEsol": 5}}, "with pure p spin": {"all_electron_a_in_HSE06_MHz": 26.2, "VASP's_error_percent": {"HSE06": 6, "r²SCAN": 67, "PBEsol": 22}}, "VASP's_error_in_b_in_HSE06_percent": 3}}, "²⁷Al": {"I": "5/2", "γ/2π_MHz/T": 11.103, "Q_barn": 0.1466, "natural_abundance_percent": 100.0, "tests_on_radicals": {"with s-like spin": {"all_electron_a_in_HSE06_MHz": 640, "VASP's_error_percent": {"HSE06": -1, "r²SCAN": -5, "PBEsol": 0}}, "with pure p spin": {"all_electron_a_in_HSE06_MHz": -118, "VASP's_error_percent": {"HSE06": 4, "r²SCAN": 11, "PBEsol": -4}}, "VASP's_error_in_b_in_HSE06_percent": 0}}}, "about_the_shells": "No symmetry was imposed on the runs. The approximate point group has those of the crystal's operations that keep the nearby atoms within 0.07 Å (0.2 Å in a flexible network, if its bonds match), and the main spins and their couplings within 15%, in HSE06 or on a mesh if one was run. Spins and tensors are averaged over it, since the supercell and its k-point often have less symmetry than the defect. Where they split like nuclei by more than that, the group found is too low. A shell is the nuclei of one element that lie about as far from the defect's middle and whose principal values match within about 5% of the largest, by symmetry or by chance. Its values are their mean, and its place, neighbours and axis are those of one of them. Only the defect's own atoms, those with the most spin and the most strongly coupled are given, and none that lies nearly as close to the defect's image in the next cell. The values are for one frozen structure, whose spin can be gathered on fewer atoms than ESR finds. A real centre that hops or tunnels between like distortions shows their average, and one on another of the host's sites may differ.", "approximate_point_group": "C3v", "shells": [{"nucleus": "⁷Li", "count": 1, "role": "the defect's own", "place_Å": "0.00 0.00 0.00", "from_the_nearest_atom_with_the_most_spin_Å": 2.09, "neighbours": "4 N at 2.01 to 2.10 Å", "spin_on_each_atom": {"HSE06": 0.129, "DD-PBE0": 0.128, "r²SCAN": 0.117, "PBEsol": 0.104, "PBEsol on the mesh": 0.11}, "spin_in_its_sphere_in_HSE06": {"s": -0.001, "p": 0.019, "d": 0.001}, "isotropic_a_MHz": {"HSE06": -1.99, "DD-PBE0": -2.07, "PBEsol": -5.56, "PBEsol on the mesh": -4.82}, "axial_b_MHz": {"HSE06": -1.08, "DD-PBE0": -1.06, "r²SCAN": -0.91, "PBEsol": -0.61, "PBEsol on the mesh": -0.57}, "principal_values_in_HSE06_MHz": [-4.14, -0.91, -0.91], "axis_of_b_in_HSE06": "0.00 0.00 1.00", "quadrupole_coupling_eQVzz/h_MHz": {"HSE06": 0.15, "DD-PBE0": 0.15, "r²SCAN": 0.12, "PBEsol": 0.06, "PBEsol on the mesh": 0.05}}, {"nucleus": "¹⁴N", "count": 3, "role": "the one with the most spin in HSE06", "place_Å": "-1.74 -1.01 -0.58", "neighbours": "3 Al at 1.89 to 1.92 Å and 1 Li at 2.09 Å", "spin_on_each_atom": {"HSE06": 0.721, "DD-PBE0": 0.718, "r²SCAN": 0.666, "PBEsol": 0.555, "PBEsol on the mesh": 0.563}, "spin_in_its_sphere_in_HSE06": {"s": 0.016, "p": 0.479}, "isotropic_a_MHz": {"HSE06": 6.19, "DD-PBE0": 6.01, "r²SCAN": 12.7, "PBEsol": 4.0, "PBEsol on the mesh": 4.07}, "core's_part_of_a_in_HSE06_MHz": -11.2, "axial_b_MHz": {"HSE06": 11.2, "DD-PBE0": 11.2, "r²SCAN": 10.5, "PBEsol": 8.05, "PBEsol on the mesh": 8.32}, "principal_values_in_HSE06_MHz": [28.6, -5.06, -4.98], "axis_of_b_in_HSE06": "0.79 0.46 0.40", "quadrupole_coupling_eQVzz/h_MHz": {"HSE06": 5.42, "DD-PBE0": 5.41, "r²SCAN": 4.9, "PBEsol": 3.68, "PBEsol on the mesh": 3.85}, "η_in_HSE06": 0.01}, {"nucleus": "¹⁴N", "count": 1, "place_Å": "0.00 0.00 2.01", "from_the_nearest_atom_with_the_most_spin_Å": 3.28, "neighbours": "3 Al at 1.87 Å and 1 Li at 2.01 Å", "spin_on_each_atom": {"HSE06": 0.236, "DD-PBE0": 0.239, "r²SCAN": 0.277, "PBEsol": 0.297, "PBEsol on the mesh": 0.31}, "spin_in_its_sphere_in_HSE06": {"s": 0.009, "p": 0.169}, "isotropic_a_MHz": {"HSE06": 5.11, "DD-PBE0": 4.96, "r²SCAN": 7.09, "PBEsol": 3.5, "PBEsol on the mesh": 3.97}, "core's_part_of_a_in_HSE06_MHz": -3.96, "axial_b_MHz": {"HSE06": 3.23, "DD-PBE0": 3.26, "r²SCAN": 3.75, "PBEsol": 3.71, "PBEsol on the mesh": 3.97}, "principal_values_in_HSE06_MHz": [11.6, 1.88, 1.88], "axis_of_b_in_HSE06": "0.00 0.00 1.00", "quadrupole_coupling_eQVzz/h_MHz": {"HSE06": 1.24, "DD-PBE0": 1.26, "r²SCAN": 1.49, "PBEsol": 1.54, "PBEsol on the mesh": 1.66}, "η_in_HSE06": 0.0}, {"nucleus": "²⁷Al", "count": 6, "place_Å": "1.62 2.73 0.11", "from_the_nearest_atom_with_the_most_spin_Å": 1.9, "neighbours": "4 N at 1.87 to 1.90 Å", "spin_on_each_atom": {"HSE06": -0.003, "DD-PBE0": -0.003, "r²SCAN": -0.004, "PBEsol": 0.001, "PBEsol on the mesh": 0.001}, "spin_in_its_sphere_in_HSE06": {"s": -0.003, "p": -0.005, "d": 0.004}, "isotropic_a_MHz": {"HSE06": -8.89, "DD-PBE0": -8.83, "r²SCAN": -8.64, "PBEsol": -7.0, "PBEsol on the mesh": -6.54}, "axial_b_MHz": {"HSE06": 0.39, "DD-PBE0": 0.39, "r²SCAN": 0.33, "PBEsol": 0.37, "PBEsol on the mesh": 0.35}, "principal_values_in_HSE06_MHz": [-9.36, -9.2, -8.11], "axis_of_b_in_HSE06": "0.80 0.48 0.36", "quadrupole_coupling_eQVzz/h_MHz": {"HSE06": 3.92, "DD-PBE0": 3.92, "r²SCAN": 3.4, "PBEsol": 2.98, "PBEsol on the mesh": 2.97}, "η_in_HSE06": 0.44}, {"nucleus": "²⁷Al", "count": 3, "place_Å": "-1.57 -0.91 -2.49", "from_the_nearest_atom_with_the_most_spin_Å": 1.92, "neighbours": "4 N at 1.87 to 1.92 Å", "spin_on_each_atom": {"HSE06": 0.001, "DD-PBE0": 0.001, "r²SCAN": 0.0, "PBEsol": 0.003, "PBEsol on the mesh": 0.003}, "spin_in_its_sphere_in_HSE06": {"s": -0.003, "p": -0.003, "d": 0.005}, "isotropic_a_MHz": {"HSE06": -8.06, "DD-PBE0": -8.02, "r²SCAN": -8.06, "PBEsol": -6.35, "PBEsol on the mesh": -6.42}, "axial_b_MHz": {"HSE06": 0.64, "DD-PBE0": 0.65, "r²SCAN": 0.54, "PBEsol": 0.5, "PBEsol on the mesh": 0.52}, "principal_values_in_HSE06_MHz": [-8.76, -8.65, -6.78], "axis_of_b_in_HSE06": "-0.14 -0.08 0.99", "quadrupole_coupling_eQVzz/h_MHz": {"HSE06": 6.63, "DD-PBE0": 6.62, "r²SCAN": 6.01, "PBEsol": 5.37, "PBEsol on the mesh": 5.41}, "η_in_HSE06": 0.11}, {"nucleus": "²⁷Al", "count": 3, "place_Å": "1.55 -0.89 2.56", "from_the_nearest_atom_with_the_most_spin_Å": 3.14, "neighbours": "4 N at 1.87 to 1.91 Å", "spin_on_each_atom": {"HSE06": -0.001, "DD-PBE0": -0.001, "r²SCAN": 0.0, "PBEsol": 0.003, "PBEsol on the mesh": 0.003}, "spin_in_its_sphere_in_HSE06": {"s": -0.001, "d": 0.001}, "isotropic_a_MHz": {"HSE06": -2.26, "DD-PBE0": -2.24, "r²SCAN": -2.96, "PBEsol": -3.02, "PBEsol on the mesh": -3.01}, "axial_b_MHz": {"HSE06": 0.34, "DD-PBE0": 0.34, "r²SCAN": 0.38, "PBEsol": 0.46, "PBEsol on the mesh": 0.49}, "principal_values_in_HSE06_MHz": [-2.76, -2.42, -1.58], "axis_of_b_in_HSE06": "0.79 -0.46 0.40", "quadrupole_coupling_eQVzz/h_MHz": {"HSE06": -2.54, "DD-PBE0": -2.52, "r²SCAN": -2.35, "PBEsol": -2.38, "PBEsol on the mesh": -2.24}, "η_in_HSE06": 0.84}, {"nucleus": "¹⁴N", "count": 6, "place_Å": "-4.67 -0.90 -0.51", "from_the_nearest_atom_with_the_most_spin_Å": 2.93, "neighbours": "4 Al at 1.88 to 1.90 Å", "spin_on_each_atom": {"HSE06": 0.043, "DD-PBE0": 0.043, "r²SCAN": 0.049, "PBEsol": 0.059, "PBEsol on the mesh": 0.054}, "spin_in_its_sphere_in_HSE06": {"s": 0.001, "p": 0.033}, "isotropic_a_MHz": {"HSE06": 0.79, "DD-PBE0": 0.77, "r²SCAN": 1.12, "PBEsol": 0.48, "PBEsol on the mesh": 0.57}, "core's_part_of_a_in_HSE06_MHz": -0.78, "axial_b_MHz": {"HSE06": 0.85, "DD-PBE0": 0.85, "r²SCAN": 0.96, "PBEsol": 1.03, "PBEsol on the mesh": 0.95}, "principal_values_in_HSE06_MHz": [2.48, -0.06, -0.05], "axis_of_b_in_HSE06": "1.00 -0.02 0.01", "quadrupole_coupling_eQVzz/h_MHz": {"HSE06": 0.2, "DD-PBE0": 0.2, "r²SCAN": 0.23, "PBEsol": 0.27, "PBEsol on the mesh": 0.23}, "η_in_HSE06": 0.38}, {"nucleus": "¹⁴N", "count": 1, "place_Å": "0.00 0.00 -2.98", "from_the_nearest_atom_with_the_most_spin_Å": 3.13, "neighbours": "4 Al at 1.87 to 1.94 Å", "spin_on_each_atom": {"HSE06": 0.025, "DD-PBE0": 0.026, "r²SCAN": 0.028, "PBEsol": 0.028, "PBEsol on the mesh": 0.032}, "spin_in_its_sphere_in_HSE06": {"s": 0.001, "p": 0.02}, "isotropic_a_MHz": {"HSE06": 0.5, "DD-PBE0": 0.48, "r²SCAN": 0.51, "PBEsol": -0.01, "PBEsol on the mesh": 0.17}, "core's_part_of_a_in_HSE06_MHz": -0.48, "axial_b_MHz": {"HSE06": 0.26, "DD-PBE0": 0.26, "r²SCAN": 0.19, "PBEsol": -0.09, "PBEsol on the mesh": 0.01}, "principal_values_in_HSE06_MHz": [1.01, 0.24, 0.24], "axis_of_b_in_HSE06": "0.00 0.00 1.00", "quadrupole_coupling_eQVzz/h_MHz": {"HSE06": 0.29, "DD-PBE0": 0.29, "r²SCAN": 0.23, "PBEsol": 0.01, "PBEsol on the mesh": 0.05}, "η_in_HSE06": 0.0}], "agreement_between_methods": {"about": "Each is against HSE06. The overlap is 1 − Σ|s − s′|/Σ(|s| + |s′|) over all atoms, and is 1 where their spins are the same. The counts and the mean are over the shells above that have a principal value of 5 MHz or more in HSE06, and the mean is of the changes' sizes, in the principal value whose axis lies nearest to that of HSE06's largest. DD-PBE0 has nearly HSE06's share of exact exchange in this host, so their agreement is little test.", "DD-PBE0": {"overlap_of_the_atoms'_spins": 1.0, "shells_with_the_same_sign_of_a": "4 of 4", "same_strongest_shell": true, "mean_change_in_the_largest_principal_value_percent": 1}, "r²SCAN": {"overlap_of_the_atoms'_spins": 0.94, "shells_with_the_same_sign_of_a": "4 of 4", "same_strongest_shell": true, "mean_change_in_the_largest_principal_value_percent": 12}, "PBEsol": {"overlap_of_the_atoms'_spins": 0.83, "shells_with_the_same_sign_of_a": "4 of 4", "same_strongest_shell": true, "mean_change_in_the_largest_principal_value_percent": 20}}, "host_crystal": {"space_group": "P6_3mc", "primitive_cell_Å": ["3.1071 0.0000 0.0000", "-1.5536 2.6908 0.0000", "0.0000 0.0000 4.9789"], "supercell_matrix": [[-4, 0, 0], [1, -2, 2], [2, 5, 0]], "nearest_image_Å": 12.4}, "run_times": ["a rough start in PBEsol or PBEsol+U, an HSE06 relaxation, and the couplings in HSE06 and then in the three other methods, and in PBEsol on a mesh, in VASP (160 atoms): 2,636 s on 16 vCPUs (AMD EPYC).", "a rough start in PBEsol or PBEsol+U and an HSE06 relaxation of the other state, in VASP (160 atoms): 699 s on 16 vCPUs (AMD EPYC)."]}